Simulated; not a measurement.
{"series": "the step X–H + H in a bond of the channel → bare X + H₂, in a cell of charge −1 (X is the site's own atom), at the dangling bonds in a stack of Al₂O₃ on As-terminated In₀.₅Ga₀.₅As(001)", "what_changes": "the site", "about": "These values are gathered from the members' own records, and the series may have further members that aren't given here. A pair of members is compared in the methods that have both. The methods disagree on it if two put it in opposite orders, each by more than any stated margin, and it's otherwise too close to tell if one is within that margin. Signs are counted likewise. A percentage is null where the mean size is within the margin. Agreement between methods doesn't show that they're right.", "quantities": [{"quantity": "the barrier from the start, in eV", "methods_and_checks": ["Plane-wave PAW DFT, with waves that fade out about a cutoff of 510 eV and end at 561, the one k-point (¼, ¼, ¼) and 0.01 eV of Gaussian smearing. A learned potential proposed each route, and r²SCAN and HSE06 each relaxed its ends and its elastic band, unless a member's note says otherwise. The other hybrids are single points on HSE06's path, and the other functionals on r²SCAN's. Each member has its own lowest route, so the partner atoms can differ, as well as what the series changes. A route has a start and an end. Each is this route's own local minimum, with the reactants or the products side by side, and their lowest form can lie well under it. A site alone was relaxed once from the clean stack's structure, with no search for lower forms. Against 10 measured activation energies of H₂'s reaction with dangling bonds and of the H's loss, with zero-point terms, HSE06 was 0.35 eV off on average (16% of their size). That missed our marks, but beat predicting no change between like cases. The others' mean misses were: HISS 0.36 eV (17%), r²SCAN 0.39 eV (18%). At the Si and Ge of a channel, its barriers counted from H₂ in the gas were on average 0.33 eV too low (21%), and its energies to free an H atom 0.48 eV too high (18%). Some of the measured barriers count from H₂ dissolved in the oxide, which could move that first error by 0.1 eV (6%) either way. Those are all in Si, SiGe, SiC or SiO₂, and no other material's, passivant's or step's energy was checked. For Al₂O₃ on As-terminated In₀.₅Ga₀.₅As(001), the HSE06 barrier for holes from In₀.₅Ga₀.₅As into amorphous Al₂O₃, as a mean over its interfaces, is 1.17 eV (44%) over one laboratory's measurement. For Al₂O₃ on As-terminated In₀.₅Ga₀.₅As(001), the HSE06 barrier for electrons from the valence edge of In₀.₅Ga₀.₅As into amorphous Al₂O₃, as a mean over its interfaces, is 1.76 eV (52%) under the median of 2 laboratories' measurements. On Al₂O₃ on As-terminated In₀.₅Ga₀.₅As(001): Its faces' As was allowed to bond to the film's metal but not to O, which sets a large dipole. Seven As atoms there are threefold. In HSE06 the film's bands, and probably its defects' levels with them, lie 1.7 eV lower against the channel than on a cation-terminated (001) face, and the barrier for electrons is 1.1 eV in place of 2.8. Measured barriers are nearer the latter."], "members": [{"member": "a dangling bond on As, backed by one Al, one Ga and one In, at H106, 1.1 Å into the In₀.₅Ga₀.₅As from interface 1, the upper As-terminated (001) face of In₀.₅Ga₀.₅As under Al₂O₃", "note": "In HSE06 and r²SCAN H249 starts on As104 alone, and not midway in a bond. In HSE06 and r²SCAN the end's H₂ is stretched, so it is bound to the site and not free. In HSE06 and r²SCAN the end lies under 0.03 eV below the top, and so is hardly a minimum. The two paths differ in whether As104–Al225, Al166–O209, O110–Al122 and O137–Al138 change, so some of the functionals' spread may come from that.", "HSE06": 1.15, "HISS": 1.2, "r²SCAN": 1.22}, {"member": "a dangling bond on As, backed by one Al, one Ga and one In, at H107, 1.0 Å into the In₀.₅Ga₀.₅As from interface 2, the lower As-terminated (001) face of In₀.₅Ga₀.₅As under Al₂O₃", "note": "In HSE06 and r²SCAN H249 starts on As7 alone, and not midway in a bond. In HSE06 and r²SCAN the program warned that an end may lie above its minimum, which would make the barrier from it too low. In r²SCAN another route's end, with the products placed otherwise, lies 0.07 eV under this one's, so the barrier from there is that much higher.", "HSE06": 1.0, "HISS": 1.2, "r²SCAN": 0.9}, {"member": "a dangling bond on As, backed by one As, one Ga and one In, at H105, 1.3 Å into the In₀.₅Ga₀.₅As from interface 1, the upper As-terminated (001) face of In₀.₅Ga₀.₅As under Al₂O₃", "note": "In HSE06 and r²SCAN the program warned that an end may lie above its minimum, which would make the barrier from it too low. In HSE06 and r²SCAN an atom over 5 Å away moves by over 0.4 Å between the ends, so the energies may include a change in the stack itself. In HSE06 the path dips at least 0.07 eV under its start on that side of the top, so the barrier from that dip is higher. In r²SCAN the path dips at least 0.06 eV under its start on that side of the top, so the barrier from that dip is higher. In r²SCAN another route's start, with the reactants placed otherwise, lies 0.55 eV under this one's, so the barrier from there is that much higher. In r²SCAN another route's end, with the products placed otherwise, lies 0.30 eV under this one's, so the barrier from there is that much higher.", "HSE06": 0.56, "HISS": 0.73, "r²SCAN": 0.49}, {"member": "a dangling bond on As, backed by one As, one Ga and one In, at H108, 1.4 Å into the In₀.₅Ga₀.₅As from interface 2, the lower As-terminated (001) face of In₀.₅Ga₀.₅As under Al₂O₃", "note": "In HSE06 and r²SCAN H249 starts on As5 alone, and not midway in a bond.", "HSE06": 1.36, "HISS": 1.59, "r²SCAN": 1.21}], "agreement": {"margin": 0.05, "all methods": {"on_each_member's_sign": {"agree": 4, "disagree": 0}, "on_each_pair's_order": {"agree": 4, "disagree": 0, "too_close_to_tell": 2}}, "HISS against HSE06": {"on_each_member's_sign": {"agree": 4, "disagree": 0}, "on_each_pair's_order": {"agree": 5, "disagree": 0, "too_close_to_tell": 1}, "mean_difference": 0.162, "mean_absolute_difference_as_percent_of_the_mean_size": 16.0, "mean_absolute_difference_in_changes_between_members_as_percent_of_their_mean_size": 22.4}, "r²SCAN against HSE06": {"on_each_member's_sign": {"agree": 4, "disagree": 0}, "on_each_pair's_order": {"agree": 5, "disagree": 0, "too_close_to_tell": 1}, "mean_difference": -0.0625, "mean_absolute_difference_as_percent_of_the_mean_size": 9.6, "mean_absolute_difference_in_changes_between_members_as_percent_of_their_mean_size": 27.1}}}, {"quantity": "the reverse barrier, in eV", "methods_and_checks": ["Plane-wave PAW DFT, with waves that fade out about a cutoff of 510 eV and end at 561, the one k-point (¼, ¼, ¼) and 0.01 eV of Gaussian smearing. A learned potential proposed each route, and r²SCAN and HSE06 each relaxed its ends and its elastic band, unless a member's note says otherwise. The other hybrids are single points on HSE06's path, and the other functionals on r²SCAN's. Each member has its own lowest route, so the partner atoms can differ, as well as what the series changes. A route has a start and an end. Each is this route's own local minimum, with the reactants or the products side by side, and their lowest form can lie well under it. A site alone was relaxed once from the clean stack's structure, with no search for lower forms. Against 10 measured activation energies of H₂'s reaction with dangling bonds and of the H's loss, with zero-point terms, HSE06 was 0.35 eV off on average (16% of their size). That missed our marks, but beat predicting no change between like cases. The others' mean misses were: HISS 0.36 eV (17%), r²SCAN 0.39 eV (18%). At the Si and Ge of a channel, its barriers counted from H₂ in the gas were on average 0.33 eV too low (21%), and its energies to free an H atom 0.48 eV too high (18%). Some of the measured barriers count from H₂ dissolved in the oxide, which could move that first error by 0.1 eV (6%) either way. Those are all in Si, SiGe, SiC or SiO₂, and no other material's, passivant's or step's energy was checked. For Al₂O₃ on As-terminated In₀.₅Ga₀.₅As(001), the HSE06 barrier for holes from In₀.₅Ga₀.₅As into amorphous Al₂O₃, as a mean over its interfaces, is 1.17 eV (44%) over one laboratory's measurement. For Al₂O₃ on As-terminated In₀.₅Ga₀.₅As(001), the HSE06 barrier for electrons from the valence edge of In₀.₅Ga₀.₅As into amorphous Al₂O₃, as a mean over its interfaces, is 1.76 eV (52%) under the median of 2 laboratories' measurements. On Al₂O₃ on As-terminated In₀.₅Ga₀.₅As(001): Its faces' As was allowed to bond to the film's metal but not to O, which sets a large dipole. Seven As atoms there are threefold. In HSE06 the film's bands, and probably its defects' levels with them, lie 1.7 eV lower against the channel than on a cation-terminated (001) face, and the barrier for electrons is 1.1 eV in place of 2.8. Measured barriers are nearer the latter."], "members": [{"member": "a dangling bond on As, backed by one Al, one Ga and one In, at H106, 1.1 Å into the In₀.₅Ga₀.₅As from interface 1, the upper As-terminated (001) face of In₀.₅Ga₀.₅As under Al₂O₃", "note": "In HSE06 and r²SCAN H249 starts on As104 alone, and not midway in a bond. In HSE06 and r²SCAN the end's H₂ is stretched, so it is bound to the site and not free. In HSE06 and r²SCAN the end lies under 0.03 eV below the top, and so is hardly a minimum. The two paths differ in whether As104–Al225, Al166–O209, O110–Al122 and O137–Al138 change, so some of the functionals' spread may come from that.", "HSE06": 0.02, "HISS": 0.03, "r²SCAN": 0.01}, {"member": "a dangling bond on As, backed by one Al, one Ga and one In, at H107, 1.0 Å into the In₀.₅Ga₀.₅As from interface 2, the lower As-terminated (001) face of In₀.₅Ga₀.₅As under Al₂O₃", "note": "In HSE06 and r²SCAN H249 starts on As7 alone, and not midway in a bond. In HSE06 and r²SCAN the program warned that an end may lie above its minimum, which would make the barrier from it too low. In r²SCAN another route's end, with the products placed otherwise, lies 0.07 eV under this one's, so the barrier from there is that much higher.", "HSE06": 0.62, "HISS": 0.7, "r²SCAN": 0.5}, {"member": "a dangling bond on As, backed by one As, one Ga and one In, at H105, 1.3 Å into the In₀.₅Ga₀.₅As from interface 1, the upper As-terminated (001) face of In₀.₅Ga₀.₅As under Al₂O₃", "note": "In HSE06 and r²SCAN the program warned that an end may lie above its minimum, which would make the barrier from it too low. In HSE06 and r²SCAN an atom over 5 Å away moves by over 0.4 Å between the ends, so the energies may include a change in the stack itself. In HSE06 the path dips at least 0.07 eV under its start on that side of the top, so the barrier from that dip is higher. In r²SCAN the path dips at least 0.06 eV under its start on that side of the top, so the barrier from that dip is higher. In r²SCAN another route's start, with the reactants placed otherwise, lies 0.55 eV under this one's, so the barrier from there is that much higher. In r²SCAN another route's end, with the products placed otherwise, lies 0.30 eV under this one's, so the barrier from there is that much higher.", "HSE06": 0.46, "HISS": 0.55, "r²SCAN": 0.42}, {"member": "a dangling bond on As, backed by one As, one Ga and one In, at H108, 1.4 Å into the In₀.₅Ga₀.₅As from interface 2, the lower As-terminated (001) face of In₀.₅Ga₀.₅As under Al₂O₃", "note": "In HSE06 and r²SCAN H249 starts on As5 alone, and not midway in a bond.", "HSE06": 1.27, "HISS": 1.43, "r²SCAN": 1.24}], "agreement": {"margin": 0.05, "all methods": {"on_each_member's_sign": {"agree": 3, "disagree": 0, "too_close_to_tell": 1}, "on_each_pair's_order": {"agree": 6, "disagree": 0}}, "HISS against HSE06": {"on_each_member's_sign": {"agree": 3, "disagree": 0, "too_close_to_tell": 1}, "on_each_pair's_order": {"agree": 6, "disagree": 0}, "mean_difference": 0.085, "mean_absolute_difference_as_percent_of_the_mean_size": 14.3, "mean_absolute_difference_in_changes_between_members_as_percent_of_their_mean_size": 11.8}, "r²SCAN against HSE06": {"on_each_member's_sign": {"agree": 3, "disagree": 0, "too_close_to_tell": 1}, "on_each_pair's_order": {"agree": 6, "disagree": 0}, "mean_difference": -0.05, "mean_absolute_difference_as_percent_of_the_mean_size": 8.4, "mean_absolute_difference_in_changes_between_members_as_percent_of_their_mean_size": 8.7}}}, {"quantity": "the reaction energy, in eV", "methods_and_checks": ["Plane-wave PAW DFT, with waves that fade out about a cutoff of 510 eV and end at 561, the one k-point (¼, ¼, ¼) and 0.01 eV of Gaussian smearing. A learned potential proposed each route, and r²SCAN and HSE06 each relaxed its ends and its elastic band, unless a member's note says otherwise. The other hybrids are single points on HSE06's path, and the other functionals on r²SCAN's. Each member has its own lowest route, so the partner atoms can differ, as well as what the series changes. A route has a start and an end. Each is this route's own local minimum, with the reactants or the products side by side, and their lowest form can lie well under it. A site alone was relaxed once from the clean stack's structure, with no search for lower forms. Against 10 measured activation energies of H₂'s reaction with dangling bonds and of the H's loss, with zero-point terms, HSE06 was 0.35 eV off on average (16% of their size). That missed our marks, but beat predicting no change between like cases. The others' mean misses were: HISS 0.36 eV (17%), r²SCAN 0.39 eV (18%). At the Si and Ge of a channel, its barriers counted from H₂ in the gas were on average 0.33 eV too low (21%), and its energies to free an H atom 0.48 eV too high (18%). Some of the measured barriers count from H₂ dissolved in the oxide, which could move that first error by 0.1 eV (6%) either way. Those are all in Si, SiGe, SiC or SiO₂, and no other material's, passivant's or step's energy was checked. For Al₂O₃ on As-terminated In₀.₅Ga₀.₅As(001), the HSE06 barrier for holes from In₀.₅Ga₀.₅As into amorphous Al₂O₃, as a mean over its interfaces, is 1.17 eV (44%) over one laboratory's measurement. For Al₂O₃ on As-terminated In₀.₅Ga₀.₅As(001), the HSE06 barrier for electrons from the valence edge of In₀.₅Ga₀.₅As into amorphous Al₂O₃, as a mean over its interfaces, is 1.76 eV (52%) under the median of 2 laboratories' measurements. On Al₂O₃ on As-terminated In₀.₅Ga₀.₅As(001): Its faces' As was allowed to bond to the film's metal but not to O, which sets a large dipole. Seven As atoms there are threefold. In HSE06 the film's bands, and probably its defects' levels with them, lie 1.7 eV lower against the channel than on a cation-terminated (001) face, and the barrier for electrons is 1.1 eV in place of 2.8. Measured barriers are nearer the latter."], "members": [{"member": "a dangling bond on As, backed by one Al, one Ga and one In, at H106, 1.1 Å into the In₀.₅Ga₀.₅As from interface 1, the upper As-terminated (001) face of In₀.₅Ga₀.₅As under Al₂O₃", "note": "In HSE06 and r²SCAN H249 starts on As104 alone, and not midway in a bond. In HSE06 and r²SCAN the end's H₂ is stretched, so it is bound to the site and not free. In HSE06 and r²SCAN the end lies under 0.03 eV below the top, and so is hardly a minimum. The two paths differ in whether As104–Al225, Al166–O209, O110–Al122 and O137–Al138 change, so some of the functionals' spread may come from that.", "HSE06": 1.13, "HISS": 1.17, "r²SCAN": 1.21}, {"member": "a dangling bond on As, backed by one Al, one Ga and one In, at H107, 1.0 Å into the In₀.₅Ga₀.₅As from interface 2, the lower As-terminated (001) face of In₀.₅Ga₀.₅As under Al₂O₃", "note": "In HSE06 and r²SCAN H249 starts on As7 alone, and not midway in a bond. In HSE06 and r²SCAN the program warned that an end may lie above its minimum, which would make the barrier from it too low. In r²SCAN another route's end, with the products placed otherwise, lies 0.07 eV under this one's, so the barrier from there is that much higher.", "HSE06": 0.38, "HISS": 0.5, "r²SCAN": 0.4}, {"member": "a dangling bond on As, backed by one As, one Ga and one In, at H105, 1.3 Å into the In₀.₅Ga₀.₅As from interface 1, the upper As-terminated (001) face of In₀.₅Ga₀.₅As under Al₂O₃", "note": "In HSE06 and r²SCAN the program warned that an end may lie above its minimum, which would make the barrier from it too low. In HSE06 and r²SCAN an atom over 5 Å away moves by over 0.4 Å between the ends, so the energies may include a change in the stack itself. In HSE06 the path dips at least 0.07 eV under its start on that side of the top, so the barrier from that dip is higher. In r²SCAN the path dips at least 0.06 eV under its start on that side of the top, so the barrier from that dip is higher. In r²SCAN another route's start, with the reactants placed otherwise, lies 0.55 eV under this one's, so the barrier from there is that much higher. In r²SCAN another route's end, with the products placed otherwise, lies 0.30 eV under this one's, so the barrier from there is that much higher.", "HSE06": 0.1, "HISS": 0.18, "r²SCAN": 0.07}, {"member": "a dangling bond on As, backed by one As, one Ga and one In, at H108, 1.4 Å into the In₀.₅Ga₀.₅As from interface 2, the lower As-terminated (001) face of In₀.₅Ga₀.₅As under Al₂O₃", "note": "In HSE06 and r²SCAN H249 starts on As5 alone, and not midway in a bond.", "HSE06": 0.09, "HISS": 0.17, "r²SCAN": -0.03}], "agreement": {"margin": 0.05, "all methods": {"on_each_member's_sign": {"agree": 3, "disagree": 0, "too_close_to_tell": 1}, "on_each_pair's_order": {"agree": 5, "disagree": 0, "too_close_to_tell": 1}}, "HISS against HSE06": {"on_each_member's_sign": {"agree": 4, "disagree": 0}, "on_each_pair's_order": {"agree": 5, "disagree": 0, "too_close_to_tell": 1}, "mean_difference": 0.08, "mean_absolute_difference_as_percent_of_the_mean_size": 18.8, "mean_absolute_difference_in_changes_between_members_as_percent_of_their_mean_size": 7.1}, "r²SCAN against HSE06": {"on_each_member's_sign": {"agree": 3, "disagree": 0, "too_close_to_tell": 1}, "on_each_pair's_order": {"agree": 5, "disagree": 0, "too_close_to_tell": 1}, "mean_difference": -0.0125, "mean_absolute_difference_as_percent_of_the_mean_size": 14.7, "mean_absolute_difference_in_changes_between_members_as_percent_of_their_mean_size": 19.1}}}]}